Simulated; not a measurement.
{"formula": "BaZrS3", "space_group": "Pnma", "property": "relaxed structure and ground state", "method": {"name": "r²SCANh", "program": "dft", "in_general": "The crystal is relaxed with density functional theory in a plane-wave PAW code, using r²SCANh, a hybrid of r²SCAN with a tenth of exact exchange, with spin. DFT starts from a learned potential's guess (PET-MAD or PET-OMat) where that lies near the starting structure, and from the starting structure too where the guess goes far. A few collinear magnetic orders are tried wherever a moment survives, and the relaxation keeps the starting symmetry unless such an order lowers it. All this is at 0 K, for perfectly ordered crystals, without zero-point energy, spin–orbit coupling, a Hubbard U or long-range dispersion forces. Here r²SCAN relaxes each crystal first and searches its magnetic orders. r²SCANh then relaxes it again on a coarser k-mesh, and its energy is corrected to the usual mesh by the change that r²SCAN shows between the two. That leaves an error of about 2 meV per atom in an insulator, and up to 20 in a metal. Where both functionals give a crystal no moments and a gap of over 0.15 eV, and r²SCAN shows that the coarser mesh displaces its structure, that is corrected in the same way."}, "values": {"volume_Å3_per_atom": 25.06, "density_g_per_cm3": 4.3, "formation_energy_eV_per_atom": -2.18, "band_gap_eV": 1.88, "least_direct_gap_eV": 1.88, "magnetic_order": "none"}, "structure": {"cell": {"a": 7.121, "b": 10.015, "c": 7.029}, "sites": [["Ba", "4c", 0.0456, 0.25, 0.4901], ["Zr", "4a", 0, 0, 0], ["S", "4c", 0.4937, 0.25, 0.5624], ["S", "8d", 0.212, 0.5326, 0.7121]], "relaxed_in": "r²SCANh", "starting_structure": "a calculated one from the Materials Project", "before_relaxation": {"space_group": "Pnma", "cell": {"a": 7.134, "b": 10.042, "c": 7.064}, "sites": [["Ba", "4c", 0.043, 0.25, 0.4912], ["Zr", "4a", 0, 0, 0], ["S", "4c", 0.4942, 0.25, 0.5609], ["S", "8d", 0.2133, 0.5318, 0.7134]]}}, "notes_on_the_results": {"notes": ["Relaxed BaZrS₃: space group Pnma, 20 atoms in the primitive cell, 25.06 Å³ per atom, 4.30 g/cm³", "Neighbours: Ba has 10 S (8 at 3.17 to 3.44 and 2 at 3.90 to 3.96 Å) [2 more S at 4.25 Å]. Zr has 6 S (2 at 2.54, 2 at 2.55 and 2 at 2.56 Å) [ZrS₆ octahedron]. S1 has 2 Zr at 2.54 Å (160° apart) and 4 Ba (2 at 3.17 to 3.23 and 2 at 3.90 to 3.96 Å). S2 has 2 Zr at 2.55 and 2.56 Å (157° apart) and 3 Ba (1 at 3.18, 1 at 3.40 and 1 at 3.44 Å).", "Formation energy: −2.180 eV per atom, from bcc Ba (space group Im-3m), ω-Zr (space group P6/mmm; r²SCANh puts this form 13 meV per atom lower than hcp Zr) and orthorhombic S₈ (space group Fddd).", "Magnetism: no moments.", "r²SCAN had relaxed the crystal to 25.15 Å³ per atom.", "Band gap (r²SCANh): 1.88 eV, direct, at Γ. On this structure r²SCAN's gap is 1.35 eV, and direct."]}, "run_times": {"this_calculation": ["r²SCAN single point, 2 runs (20 atoms): 27 s (18 k-points) and 30 s (24 k-points, spin-polarised) on 4 vCPUs (Intel Xeon).", "r²SCAN single point, 2 runs (20 atoms): 12 s (128 k-points) and 15 s (72 k-points) on 16 vCPUs.", "r²SCAN relaxation (20 atoms, 24 k-points, 5 steps): 27 s on 4 vCPUs (Intel Xeon 6975P-C).", "r²SCANh relaxation (20 atoms, 18 k-points, 3 steps): 41 s on 16 vCPUs (AMD EPYC).", "r²SCAN single point with band energies, 2 runs (20 atoms, 24 k-points): 11 s (bands at 18 k-points) and 28 s (bands at 42 k-points) on 16 vCPUs (Intel Xeon).", "r²SCANh single point with band energies (20 atoms, 32 k-points, bands at 2 k-points): 20 s on 32 vCPUs (AMD EPYC).", "Together these used 45 vCPU-minutes."]}}